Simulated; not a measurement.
{"formula": "Mg14SnSi", "space_group": "P-6m2", "property": "relaxed structure and formation energy", "method": {"name": "r²SCAN", "program": "dft", "known_error": "On alloys and other crystals with few anions or none in our tests, it missed measured formation enthalpies by 0.05 eV per atom and volumes by 1.5% on average. Its competing phases and elements may have used any of our builds. Put on one zero, their energies agreed within 0.13 meV per atom in nine of ten, but about one magnetic run in fifty ended in another state."}, "notes": ["A learned potential took the relaxation's first steps, and DFT finished it. No distortion of lower symmetry was looked for, except any that an order of spins or orbitals brings, so the crystal may be unstable against one.", "The values with spin–orbit coupling rest on a further run, with no atom moved. All the others leave it out.", "The hull is built from a list of measured and predicted phases of these elements, in the same method. Most of those were relaxed by a learned potential and then loosely by DFT, which in a few left the potential's cell as it was.", "The states at the Fermi level are averaged over about 0.1 eV.", "A label such as Mg1 counts that element's sites, in the structure's order.", "The formation energy is relative to hcp Mg, grey Sn and diamond Si.", "The relaxed crystal is itself among the listed phases, one from the Materials Project.", "r²SCAN puts grey tin, the reference for Sn, about 0.1 eV per atom too far below white tin, the metal (against the real difference in Mehl et al., arXiv:2010.07168). So a metal's formation energy can be about 0.1 eV too high for each Sn atom, as our fit to measured intermetallics also finds, with a wide scatter. That changes its energy above the hull only where elemental Sn is a competing phase."], "caution": "Some of these results are doubtful; see the notes after them.", "structure": {"cell": {"a": 6.274, "c": 10.206}, "sites": [["Mg", "2g", 0, 0, 0.2494], ["Mg", "3j", 0.8329, 0.1671, 0], ["Mg", "3k", 0.8352, 0.1648, 0.5], ["Mg", "6n", 0.4988, 0.5012, 0.2574], ["Sn", "1c", "1/3", "2/3", 0], ["Si", "1d", "1/3", "2/3", 0.5]], "relaxed_in": "r²SCAN", "before_relaxation": {"source": "a calculated one from the Materials Project", "space_group": "P-6m2", "cell": {"a": 6.307, "c": 10.242}, "sites": [["Mg", "2g", 0, 0, 0.2503], ["Mg", "3j", 0.8332, 0.1668, 0], ["Mg", "3k", 0.8343, 0.1657, 0.5], ["Mg", "6n", 0.5004, 0.4996, 0.2561], ["Sn", "1c", "1/3", "2/3", 0], ["Si", "1d", "1/3", "2/3", 0.5]]}}, "values": {"formation_energy_eV_per_atom": 0.008, "energy_above_hull_meV_per_atom": 95, "cohesive_energy_eV_per_atom": 1.98, "band_gap_eV": 0.0, "states_at_fermi_level_per_eV_per_atom": 0.41, "unenhanced_sommerfeld_coefficient_mJ_per_K2_per_mol_of_atoms": 0.97, "density_g_per_cm3": 2.32, "volume_Å3_per_atom": 21.74, "magnetic_order": "none", "formation_energy_with_spin_orbit_eV_per_atom": 0.008, "band_gap_with_spin_orbit_eV": 0.0, "states_at_fermi_level_with_spin_orbit_per_eV_per_atom": 0.41, "dimensions_of_bonding": 3, "is_polar": false, "nearest_neighbours_Å": {"Mg–Si": 3.06, "Mg–Mg": 3.08, "Mg–Sn": 3.14}, "neighbours": {"Mg1": "12 Mg (3 at 3.12, 3 at 3.13 and 6 at 3.14 Å) [anticuboctahedron]", "Mg2": "10 Mg (4 at 3.13, 2 at 3.14 and 4 at 3.19 Å) and 2 Sn at 3.14 Å [anticuboctahedron]", "Mg3": "10 Mg at 3.08 to 3.17 Å and 2 Si at 3.14 Å [anticuboctahedron]", "Mg4": "1 Si at 3.06 Å, 10 Mg at 3.08 to 3.19 Å and 1 Sn at 3.18 Å", "Sn": "12 Mg (6 at 3.14 and 6 at 3.18 Å) [anticuboctahedron]", "Si": "12 Mg (6 at 3.06 and 6 at 3.14 Å) [anticuboctahedron]"}, "lowest_mixture_of_other_formulas": [{"formula": "Mg", "share_of_atoms": 0.625}, {"formula": "Mg2Si", "space_group": "Fm-3m", "share_of_atoms": 0.188, "formation_energy_eV_per_atom": -0.204, "structure_is_from": "the Materials Project"}, {"formula": "Mg2Sn", "space_group": "Fm-3m", "share_of_atoms": 0.188, "formation_energy_eV_per_atom": -0.26, "structure_is_from": "the Materials Project"}], "energy_above_that_mixture_meV_per_atom": 95}, "notes_on_the_results": {"notes": ["Learned potentials relaxed some other structures of this formula and put them higher, and DFT didn't calculate them, so one may still be lower. The nearest is in space group Amm2, and is estimated to lie about 15 meV per atom higher.", "No moments survive from a start with parallel spins."]}, "run_times": {"relaxation_and_ground_state": ["The learned potential PET-MAD, first guess at the structure, which DFT may not use (16 atoms): 15 s on 4 vCPUs (AMD EPYC).", "r²SCAN single point, 3 runs (16 atoms): from 16 s (48 k-points, spin-polarised) to 36 s (144 k-points, light settings) on 4 vCPUs, summing to 83 s.", "r²SCAN relaxation, 2 runs (16 atoms): 19 s (847 k-points, 4 steps) and 20 s (144 k-points, 7 steps) on 16 vCPUs.", "r²SCAN single point with band energies (16 atoms, 196 k-points, bands at 88 k-points): 25 s on 16 vCPUs (Intel Xeon).", "r²SCAN single point with density of states (16 atoms, 75 k-points, 600-point k-mesh for the density of states): 7 s on 16 vCPUs (AMD EPYC).", "r²SCAN+SOC single point with density of states (16 atoms, 75 k-points, 600-point k-mesh for the density of states): 19 s on 16 vCPUs (AMD EPYC).", "Together these used 31 vCPU-minutes."]}}